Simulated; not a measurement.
{"material": "amorphous SiO₂/largely crystalline HfO₂ with an oxide layer of 50% Ba and 50% P", "family": "dipole layers between amorphous silica and largely crystalline hafnia", "design": {"dopant": "P", "codopant": "Ba", "share": 50}, "added_cations_1e14_per_cm2": {"Ba": 3.63, "P": 3.63}, "method": "Learned potentials made this structure. NEP89 quenched the two films, and PET-MAD relaxed them, and then, with every mass set to 25 u, melted the middle of the stack at 5000 K, held it at 3200 K for 4.5 ps, cooled it to 1400 K in 9 ps and then to 100 K, and relaxed it. r²SCAN at 500 eV (PAW, Γ point, dipole correction) then relaxed it for up to 12 steps, towards 0.12 eV/Å. Atoms tagged 0 stayed where the potentials put them, and those tagged 2 moved as one body. The undoped stacks' and crystalline oxides' values were calculated beforehand in the DFT code, with the same PAW files. A threshold shift is the vacuum step of a blank, which is the same stack with a layer of HfO₂, less this stack's. In trials with P alone, no chain of bonds joined the silica to the hafnia in 3 of 16 cells. The shift of such a cell is that of two separate faces with the oxide between them, and not of a bonded gate stack.", "check_against_measurements": "This method missed its check: for six elements, differences between mean shifts were 0.32 V off, where 0.25 was allowed and predicting no change gives 0.44. That supports a large change's direction, and not its size. The other quantities are unchecked. No measured shift was compared for Ba. No measured shift was compared for P.", "limits": "There is no silicon channel, gate metal or fixed charge, and the layer was put at the interface by hand. The potentials have no explicit long-range electrostatics. PET-MAD's energies favour large dipoles more than r²SCAN's do, so it probably exaggerates differences between layers. The slab's free faces can set its gap. The melt's height is fixed by an assumed volume for each oxide, which the added thickness mostly repeats.", "note": "This is one small glass. Its step scatters from glass to glass by 0.6 to 1.2 V, depending on the layer, so only the mean of many is a prediction. A state's shares are as the DFT code divides it among the atoms, and another division would give other shares.", "zero_of_the_shifts": "The blank only adds HfO₂ to HfO₂, which should shift nothing, yet its vacuum step lies 0.26 ± 0.05 V from that of the stack with no layer, for an unknown cause. So the zero of these shifts is unsure by about that much, and those from the blank were mostly more negative than the measured ones.", "threshold_shift_of_all_cells_V": {"mean": -0.84, "standard_error": 0.082, "cells": 128, "mean_from_the_stack_with_no_layer": -0.575}, "r2SCAN": {"vacuum_step_hafnia_less_silica_eV": -1.346, "slab_gap_eV": 4.062, "highest_filled_state_shares": {"O": 0.94, "Si": 0.04, "Hf": 0.0, "Ba": 0.01, "P": 0.0}, "lowest_empty_state_shares": {"O": 0.41, "Si": 0.0, "Hf": 0.59, "Ba": 0.0, "P": 0.0}, "threshold_shift_V": -0.155, "largest_force_left_eV_per_angstrom": 0.108, "dopants": {"Ba": {"effective_coordination_number": 5.86, "oxygen_bond_angstrom": 2.756, "share_of_its_oxygens_on_Si": 0.15, "share_of_its_oxygens_on_Hf": 0.5}, "P": {"effective_coordination_number": 3.91, "oxygen_bond_angstrom": 1.54, "share_of_its_oxygens_on_Si": 0.06, "share_of_its_oxygens_on_Hf": 0.5}}, "Si_O_Si_bridges": 47, "oxygens_on_one_Si": 2, "O_O_bonds": 0}, "structure_from_the_learned_potentials": {"cell_angstrom": [10.5, 10.5, 30.0], "elements": "O Si O O O O Si O O O Si O O O Si O O Si O Si O Si O O O Si O Si Si O Si Si O O O O Si O O O O O Si O O O O O Si Si Si Si O O O O O O O O Si O O Si Si Si O O Si O Si O O Hf O Hf Hf Hf Hf O Hf O Hf Hf O O Hf O Hf O Hf O Hf O O Hf O O O Hf O Hf O O O O O O O O O O Hf O O O O O O O O O O O Hf Hf Hf O Hf O O Hf O O O O Hf O Hf O Hf O O O O Ba P Ba P P O O O Ba O O Ba O O O O P O O O O", "tags": "0101000010011010010001010111010000100011110111101101010110111110100100111122112212211212121122221111122122211221212221111222122111121211122221211111111111111111111111", "positions_angstrom": [[2.121, 7.28, 5.194], [6.498, 9.204, 9.784], [10.264, 1.556, 7.929], [5.021, 2.69, 13.298], [2.691, 8.242, 7.684], [8.355, 8.876, 6.749], [4.831, 10.38, 6.078], [0.05, 10.174, 5.968], [6.709, 0.877, 12.759], [6.27, 8.581, 8.317], [0.687, 0.964, 6.706], [2.385, 9.364, 11.199], [1.527, 2.474, 9.763], [10.127, 7.461, 5.565], [1.405, 8.091, 11.243], [0.096, 8.623, 7.981], [5.405, 4.219, 6.344], [5.227, 5.426, 10.192], [1.073, 3.748, 7.534], [0.381, 2.865, 8.688], [3.674, 9.359, 5.5], [9.301, 3.473, 11.06], [3.021, 3.514, 5.671], [7.821, 8.389, 10.279], [0.8, 4.905, 5.21], [4.171, 3.556, 12.24], [7.176, 5.017, 13.459], [5.236, 1.075, 13.315], [0.868, 6.426, 5.778], [4.901, 3.91, 10.815], [1.425, 3.586, 5.959], [3.498, 0.993, 8.301], [4.831, 1.484, 5.604], [4.603, 10.494, 7.67], [6.926, 0.272, 10.101], [6.742, 6.724, 6.587], [9.913, 8.779, 6.519], [4.023, 2.496, 7.903], [3.568, 0.705, 9.879], [1.836, 4.804, 10.998], [8.67, 10.102, 11.998], [8.852, 4.94, 11.481], [6.857, 8.356, 6.831], [3.952, 6.336, 10.652], [2.021, 7.07, 12.355], [9.695, 3.598, 9.483], [6.543, 5.954, 10.948], [1.055, 6.288, 7.397], [2.857, 5.833, 11.738], [7.635, 5.795, 12.181], [1.317, 7.613, 8.287], [8.764, 8.523, 11.596], [0.813, 2.128, 5.556], [10.366, 8.379, 11.497], [2.126, 0.716, 7.448], [4.196, 0.233, 12.433], [2.831, 2.638, 12.037], [6.137, 9.443, 5.835], [8.262, 2.247, 11.234], [1.461, 7.311, 9.833], [3.828, 10.066, 10.997], [0.138, 3.024, 11.9], [3.648, 4.963, 12.867], [5.452, 5.758, 6.957], [7.673, 0.771, 11.471], [3.242, 7.932, 6.166], [4.287, 6.706, 6.351], [5.059, 9.079, 10.57], [4.372, 2.923, 6.36], [5.309, 5.519, 8.564], [1.586, 3.216, 11.203], [8.209, 7.322, 12.538], [4.276, 1.998, 20.866], [7.707, 5.751, 19.51], [2.552, 3.387, 22.785], [4.303, 4.801, 23.271], [4.302, 5.856, 19.375], [9.554, 3.181, 20.701], [4.302, 10.048, 23.284], [6.057, 5.913, 22.99], [6.052, 8.407, 20.663], [9.551, 3.383, 22.789], [0.802, 4.798, 23.271], [2.54, 8.406, 20.648], [2.471, 7.027, 19.108], [2.552, 0.661, 22.988], [9.528, 8.467, 20.716], [4.301, 8.674, 24.756], [0.881, 0.511, 19.413], [7.799, 3.426, 24.743], [4.314, 0.598, 19.333], [5.27, 6.218, 15.161], [9.553, 2.132, 24.372], [2.552, 8.635, 22.801], [4.299, 3.429, 24.741], [0.804, 10.047, 23.284], [9.536, 4.666, 19.364], [7.856, 7.245, 20.904], [0.756, 1.999, 20.813], [0.859, 5.753, 19.479], [7.74, 9.78, 21.134], [7.804, 4.799, 23.274], [0.802, 6.233, 24.801], [6.108, 7.041, 19.11], [4.303, 0.99, 24.801], [6.05, 3.389, 22.787], [6.05, 8.636, 22.801], [2.491, 4.499, 19.091], [4.402, 4.065, 16.176], [0.803, 0.989, 24.802], [0.805, 3.427, 24.741], [2.498, 9.731, 19.077], [2.553, 7.38, 24.38], [4.268, 4.524, 21.068], [7.808, 6.233, 24.804], [9.552, 0.656, 22.993], [6.055, 0.661, 22.99], [0.867, 4.514, 21.142], [7.882, 2.001, 20.823], [6.112, 9.715, 19.091], [0.868, 9.776, 21.134], [9.554, 5.911, 22.986], [9.551, 8.632, 22.799], [4.303, 6.234, 24.8], [6.03, 3.132, 20.656], [7.801, 10.046, 23.286], [6.053, 2.137, 24.371], [8.156, 5.878, 17.301], [2.567, 3.136, 20.635], [6.056, 1.74, 19.148], [2.55, 1.772, 19.028], [2.554, 2.137, 24.37], [4.3, 9.788, 21.035], [2.551, 5.913, 22.985], [6.056, 4.53, 19.175], [0.698, 7.258, 20.844], [7.714, 0.521, 19.408], [7.803, 0.988, 24.806], [9.554, 7.379, 24.38], [0.803, 8.674, 24.756], [6.054, 7.382, 24.382], [4.293, 7.266, 20.854], [7.798, 8.673, 24.757], [7.745, 4.504, 21.157], [0.359, 0.671, 17.293], [6.95, 3.822, 15.487], [4.162, 5.577, 15.977], [6.368, 8.111, 16.511], [4.059, 0.244, 15.862], [9.462, 6.719, 17.353], [9.433, 7.203, 18.882], [8.229, 0.679, 17.299], [0.291, 5.913, 17.349], [1.848, 8.078, 16.461], [4.044, 9.218, 15.823], [5.29, 0.649, 14.891], [1.965, 3.172, 16.417], [2.706, 5.802, 15.556], [9.471, 7.856, 16.386], [9.57, 2.638, 16.331], [4.498, 0.709, 17.25], [9.539, 1.497, 17.304], [9.559, 9.917, 19.342], [2.812, 0.923, 15.374], [9.573, 1.976, 18.847], [4.305, 6.295, 17.381]]}, "structure_after_r2SCAN": {"cell_angstrom": [10.5, 10.5, 30.0], "elements": "O Si O O O O Si O O O Si O O O Si O O Si O Si O Si O O O Si O Si Si O Si Si O O O O Si O O O O O Si O O O O O Si Si Si Si O O O O O O O O Si O O Si Si Si O O Si O Si O O Hf O Hf Hf Hf Hf O Hf O Hf Hf O O Hf O Hf O Hf O Hf O O Hf O O O Hf O Hf O O O O O O O O O O Hf O O O O O O O O O O O Hf Hf Hf O Hf O O Hf O O O O Hf O Hf O Hf O O O O Ba P Ba P P O O O Ba O O Ba O O O O P O O O O", "tags": "0101000010011010010001010111010000100011110111101101010110111110100100111122112212211212121122221111122122211221212221111222122111121211122221211111111111111111111111", "positions_angstrom": [[2.121, 7.28, 5.194], [6.477, 9.169, 9.811], [10.264, 1.556, 7.929], [5.037, 2.665, 13.263], [2.691, 8.242, 7.684], [8.355, 8.876, 6.749], [4.831, 10.38, 6.078], [0.05, 10.174, 5.968], [6.648, 0.735, 12.94], [6.27, 8.581, 8.317], [0.687, 0.964, 6.706], [2.355, 9.349, 11.168], [1.544, 2.481, 9.741], [10.127, 7.461, 5.565], [1.396, 8.066, 11.231], [0.096, 8.623, 7.981], [5.405, 4.219, 6.344], [5.244, 5.415, 10.18], [1.073, 3.748, 7.534], [0.381, 2.865, 8.688], [3.674, 9.359, 5.5], [9.294, 3.35, 11.147], [3.021, 3.514, 5.671], [7.817, 8.369, 10.289], [0.8, 4.905, 5.21], [4.2, 3.538, 12.199], [6.85, 5.117, 13.416], [5.137, 1.041, 13.354], [0.868, 6.426, 5.778], [4.955, 3.897, 10.798], [1.425, 3.586, 5.959], [3.498, 0.993, 8.301], [4.831, 1.484, 5.604], [4.603, 10.494, 7.67], [6.868, 0.222, 10.244], [6.742, 6.724, 6.587], [9.913, 8.779, 6.519], [4.023, 2.496, 7.903], [3.564, 0.69, 9.87], [1.809, 4.787, 11.03], [8.612, 9.988, 12.124], [8.776, 4.767, 11.648], [6.857, 8.356, 6.831], [3.961, 6.298, 10.664], [2.032, 7.059, 12.339], [9.68, 3.515, 9.561], [6.6, 5.948, 10.849], [1.055, 6.288, 7.397], [2.857, 5.807, 11.745], [7.562, 5.74, 12.176], [1.317, 7.613, 8.287], [8.754, 8.45, 11.616], [0.813, 2.128, 5.556], [10.361, 8.359, 11.508], [2.126, 0.716, 7.448], [4.167, 0.201, 12.402], [2.879, 2.61, 11.966], [6.137, 9.443, 5.835], [8.272, 2.116, 11.39], [1.444, 7.282, 9.826], [3.805, 10.033, 10.971], [0.178, 2.944, 11.932], [3.658, 4.922, 12.854], [5.452, 5.758, 6.957], [7.619, 0.67, 11.634], [3.242, 7.932, 6.166], [4.287, 6.706, 6.351], [5.012, 9.018, 10.544], [4.372, 2.923, 6.36], [5.309, 5.519, 8.564], [1.599, 3.188, 11.196], [8.241, 7.218, 12.522], [3.457, 2.374, 20.728], [6.886, 6.137, 19.38], [1.727, 3.761, 22.65], [3.477, 5.175, 23.136], [3.477, 6.228, 19.239], [8.734, 3.564, 20.572], [3.477, 10.422, 23.149], [5.232, 6.287, 22.855], [5.228, 8.793, 20.518], [8.726, 3.758, 22.654], [-0.023, 5.173, 23.136], [1.721, 8.783, 20.514], [1.654, 7.416, 18.969], [1.727, 1.035, 22.853], [8.712, 8.852, 20.578], [3.476, 9.049, 24.621], [0.078, 0.889, 19.292], [6.973, 3.8, 24.608], [3.497, 0.972, 19.195], [4.693, 6.352, 15.158], [8.728, 2.507, 24.238], [1.726, 9.009, 22.666], [3.474, 3.803, 24.606], [-0.022, 10.421, 23.149], [8.715, 5.06, 19.253], [7.041, 7.632, 20.758], [-0.064, 2.376, 20.688], [0.052, 6.132, 19.354], [6.912, 10.165, 20.992], [6.979, 5.173, 23.139], [-0.023, 6.607, 24.666], [5.281, 7.426, 18.96], [3.478, 1.364, 24.666], [5.224, 3.763, 22.652], [5.225, 9.01, 22.666], [1.682, 4.886, 18.973], [3.768, 4.278, 16.253], [-0.022, 1.363, 24.667], [-0.02, 3.802, 24.606], [1.699, 10.129, 18.979], [1.728, 7.754, 24.245], [3.45, 4.904, 20.932], [6.983, 6.607, 24.669], [8.727, 1.03, 22.858], [5.229, 1.036, 22.855], [0.048, 4.892, 21.008], [7.061, 2.38, 20.693], [5.297, 10.102, 18.942], [0.042, 10.151, 21.002], [8.728, 6.285, 22.851], [8.725, 9.007, 22.664], [3.477, 6.608, 24.665], [5.21, 3.511, 20.518], [6.976, 10.421, 23.151], [5.228, 2.511, 24.236], [7.37, 6.25, 17.191], [1.747, 3.515, 20.502], [5.236, 2.132, 19.004], [1.735, 2.162, 18.892], [1.728, 2.512, 24.235], [3.497, 10.169, 20.903], [1.726, 6.287, 22.85], [5.244, 4.917, 19.048], [-0.124, 7.635, 20.717], [6.894, 0.915, 19.27], [6.978, 1.362, 24.671], [8.729, 7.753, 24.245], [-0.022, 9.048, 24.621], [5.229, 7.756, 24.247], [3.474, 7.644, 20.714], [6.973, 9.047, 24.622], [6.918, 4.884, 21.024], [-0.421, 1.084, 17.184], [6.341, 4.091, 15.511], [3.508, 5.744, 15.894], [5.64, 8.42, 16.389], [3.433, 0.497, 15.687], [8.681, 7.085, 17.225], [8.642, 7.601, 18.735], [7.443, 1.104, 17.157], [-0.503, 6.261, 17.232], [1.173, 8.127, 16.154], [3.293, 9.482, 15.747], [4.875, 0.68, 14.931], [1.351, 3.273, 16.255], [2.113, 5.875, 15.277], [8.702, 8.187, 16.223], [8.833, 3.056, 16.24], [3.634, 1.062, 17.093], [8.76, 1.906, 17.195], [8.741, 10.31, 19.212], [2.37, 1.237, 14.94], [8.753, 2.375, 18.731], [3.426, 6.61, 17.217]]}, "run_times": ["melt and quench of 2 cells with the learned potential PET-MAD, 64 runs (166 atoms): 2,567 to 7,205 s each on 4 vCPUs (AMD EPYC, Intel Xeon).", "r²SCAN relaxation, 128 runs (166 atoms): 124 to 1,775 s each on 16 vCPUs (AMD EPYC, Intel Xeon).", "HSE06 single point, 4 runs (166 atoms): 391 to 830 s each on 16 vCPUs (AMD EPYC)."]}